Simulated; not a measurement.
{"formula": "YMgPd4Zn2", "space_group": "R-3m", "property": "Bader charges", "method": {"name": "r²SCAN, with Bader's analysis of the density", "program": "our DFT code", "known_error": "In our tests on over 100 crystals, our DFT code's and VASP's mean charges of an element differed by 0.01 e in the median, and by about 0.3 e at most, in perchlorates, where our DFT code's match a calculation with all the electrons."}, "notes": ["Sites are numbered by element in the order of the structure's list, and are given only where an element's atoms differ by 0.05 e or more.", "A Bader charge is not an oxidation state: in a salt it's usually smaller, and in an alloy it also counts how the atoms share the space.", "Our own script averages the atoms' charges, and gives any maximum of the density on a bond between two like atoms of a non-metal or metalloid to those atoms.", "Electrons between the atoms, as in an electride, count as an atom's unless the density has a maximum there."], "structure": {"cell": {"a": 4.419, "c": 23.219}, "sites": [["Y", "3a", 0, 0, 0], ["Mg", "3b", 0, 0, 0.5], ["Pd", "6c", 0, 0, 0.1262], ["Pd", "6c", 0, 0, 0.3899], ["Zn", "6c", 0, 0, 0.2441]], "relaxed_in": "r²SCAN", "starting_structure": "a calculated one from the Alexandria database"}, "values": {"mean_charges_e": {"Y": 1.74, "Mg": 1.6, "Pd": -0.95, "Zn": 0.23}, "charges_of_unlike_sites_e": {"Pd1": -0.88, "Pd2": -1.01}, "mean_basin_volumes_Å3": {"Y": 14.1, "Mg": 5.3, "Pd": 21.0, "Zn": 13.7}}, "ground_state": {"method": "r²SCAN", "program": "our DFT code", "energy_above_hull_meV_per_atom": 63, "magnetic_order": "none"}, "run_times": {"this_property": ["Our DFT code, r²SCAN single point with Bader charges (8 atoms, 864 k-points): 27 s on 4 vCPUs (AMD EPYC)."]}}